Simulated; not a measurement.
{"formula": "MnAgGa2", "space_group": "P4/mmm", "property": "magnetic ground state among collinear orders", "method": {"name": "r²SCAN", "program": "dft", "known_error": "On metals of V to Ni other than oxides and halides in our tests, it told rightly whether a magnet has a net moment or is an antiferromagnet in 82 of 96, made strong magnets' net moments 14% too large on average, and gave moments to 13 of 22 that have no magnetic order. Its competing phases and elements may have used any of our builds. Put on one zero, their energies agreed within 0.13 meV per atom in nine of ten, but about one magnetic run in fifty ended in another state."}, "notes": ["The moments are spins alone, and a site's is that within a sphere whose radius is about 0.4 of its atom's shortest bond.", "Plain r²SCAN's moments in the antiferromagnetic metals that we tested were about right where the measured ones are large, but 1 to 2 μB too high where those are about 2 μB or less. Plain r²SCAN also gives moments, small or large, to many metals that have no magnetic order."], "caution": "Some of these results are doubtful; see the notes after them.", "values": {"magnetic_order": "antiferromagnetic", "kind_of_order_is_decided_in_this_method": false, "net_moment_μB_per_formula_unit": 0.0, "site_moments_μB": {"Mn": [3.41, -3.41], "Ga": [0.06, -0.06]}, "list_of_orders": [{"order": "spins opposed in none of the Mn–Mn pairs at 2.83 Å and half at 7.74 Å", "energy_meV_per_magnetic_atom": -10.8}, {"order": "the ground state's order (spins opposed in none of the Mn–Mn pairs at 2.83 Å and all at 7.74 Å)", "energy_meV_per_magnetic_atom": -6.6}, {"order": "parallel spins", "energy_meV_per_magnetic_atom": 0}, {"order": "spins opposed in all of the Mn–Mn pairs at 2.83 Å and all at 7.74 Å", "energy_meV_per_magnetic_atom": 25}]}, "structure": {"cell": {"a": 2.822, "c": 7.752}, "sites": [["Mn", "1a", 0, 0, 0], ["Ag", "1b", 0, 0, 0.5], ["Ga", "2h", 0.5, 0.5, 0.2279]], "relaxed_in": "r²SCAN", "starting_structure": "a calculated one from the Alexandria database"}, "ground_state": {"method": "r²SCAN", "program": "dft", "energy_above_hull_meV_per_atom": 72}, "notes_on_the_results": {"notes": ["By their coarse meshes of k-points, the list's energies can be several meV off.", "The magnetic order is undecided, since the lowest states are too close to rank with confidence. One of them has a net moment of 3.4 μB per formula unit, and the values are for another. Spins are parallel out to 6.31 Å, and opposed in all of the Mn–Mn pairs at 7.75 Å and in none at 7.98 Å. The spins form alternating (001) layers, 7.8 Å apart.", "This is the lowest state found from 11 collinear starts. The list's distances and energies, per Mn, are from rougher runs with fewer k-points, on the structure relaxed from parallel spins. With the two compared states relaxed and with the full k-points, this state lies 1.8 meV per Mn below parallel spins. The order that is lowest in the list ends 0.9 meV per Mn above this one. The list leaves out further states, from +52 up."]}}